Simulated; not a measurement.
{"property": "adsorption energy beyond DFT", "adsorbate": "H2O", "adsorbate_name": "water", "adsorbate_formula": "H2O", "surface": "bare MgO(100)", "series": ["Adsorption of the hydrides of C, N, O and F on bare MgO(100), changing the element", "Adsorption of water and the alcohols, ROH, on bare MgO(100), changing the group R", "Adsorption of OHx on bare MgO(100), changing the number of H", "Adsorption of oxidants on bare MgO(100), changing the oxidant", "Adsorption of H2O on bare oxides, changing the oxide"], "definition": "The energy of the slab with one adsorbate, less those of the relaxed clean slab and the free adsorbate, so that a negative one means binding. It has no zero-point, thermal or spin–orbit term.", "slab": "The slab was cut from the bulk crystal, with 3 planes, of which the lowest is held. Its back is bare and relaxed. Its cell has 48 Mg and 48 O, and one adsorbate on one side, which is 0.71 per nm².", "structures": "A value beyond DFT is from single points on r²SCAN+rVV10's lattice and structures, and not at its own minimum. The structure with the adsorbate is the lowest found in which it stays whole, from poses that learned potentials proposed. Its O is bonded to 1 Mg of the surface. It donates 1 hydrogen bond.", "methods": {"RPA": "Exact exchange and the RPA's correlation on PBEsol's orbitals, with PAW, cutoffs of 570 eV for the orbitals and 200 eV for the response, and the DFT code's own corrections for that cutoff and for the mesh. It takes the whole slab, without spin, in a cell 18 Å high, with the Γ point, and the free adsorbate in a box. rSE adds renormalised single excitations.", "the functionals": "Plane-wave PAW DFT, with a dipole correction and Gaussian smearing of 0.01 eV, extrapolated to none. r²SCAN+rVV10 relaxed the slabs at a cutoff of 570 eV with the Γ point. rev-vdW-DF2, RPBE-D3, HSE06-D3 and ωB97M-V are self-consistent single points on those structures, at 510 eV (570 for ωB97M-V). D3 is the dftd3 library's, with zero damping for RPBE and Becke–Johnson damping for HSE06. The free adsorbate is in a box, at Γ. The DFT code's cutoffs are the middle of a smooth edge, and its single points have its search for lower electronic states. The slab's runs have no spin, and that with the adsorbate was tested for a magnetic state."}, "known_errors": {"beyond DFT": "Against 25 measured energies of small molecules on bare MgO, TiO₂ and ZnO, RPA+rSE erred by 0.15 eV (24%) on average, nearly all by binding too strongly, which met our marks; RPA erred by 0.09 eV (15%) on average, which met our marks; r²SCAN+rVV10 erred by 0.12 eV (20%) in the same cases. In 76 adsorptions on covalent faces, mostly weak ones (with a median of 0.4 eV), correcting a cluster to CCSD(T) moved RPA+rSE by 0.03 eV (6%) on average, and the RPA alone lay 0.09 eV (17%) from the result. In tests of convergence alone, a finer mesh or a higher response cutoff moved the RPA by 0.01 eV (1%) on average.", "the functionals": "Against 25 measured energies of small molecules on bare MgO, TiO₂ and ZnO, r²SCAN+rVV10 passed our check. It missed them by 0.12 eV on average (20% of their mean), always binding too strongly, and changes between like cases by 0.08 eV (23%). The other methods' errors in the energies were 9% in rev-vdW-DF2, 17% in RPBE-D3, 24% in HSE06-D3 and 19% in ωB97M-V. In 76 adsorptions of molecules on silicon and, less often, its oxide and nitride, mostly weak ones, the mean differences from our values corrected to CCSD(T) were 8% (0.05 eV) for r²SCAN+rVV10, 10% for rev-vdW-DF2, 12% for ωB97M-V, 15% for RPBE-D3 and 17% for HSE06-D3. In 70 random cases, two searches that were at least as thorough as this one differed by over 0.05 eV in five (by up to 1.2 eV, or about 50%), and in a sixth only one of them found a minimum with the molecule whole. So a lower structure is missed in a few per cent or more. In 25 cases, 1.3 to 2 times the area moved the energy by 0.02 eV on average (1%), and 0.19 at most. In 27 cases on nine crystalline faces, a slab half as thick again moved it by 0.01 eV on average (1%) and 0.08 at most, but on rutile TiO₂(110) the thickness moved it by up to 0.3 eV (12%)."}, "adsorption_energy_eV": {"RPA+rSE": -0.59, "RPA": -0.47, "r²SCAN+rVV10": -0.65, "rev-vdW-DF2": -0.53, "RPBE-D3": -0.56, "HSE06-D3": -0.64, "ωB97M-V": -0.58}, "agreement": "All the methods agree on the sign.", "parts_of_RPA+rSE_eV": {"without_correlation": -0.05, "RPA_correlation": -0.42, "single_excitations": -0.12}, "structure": {"about": "In Å, from the slab's nearest atom, with z along the outward normal.", "cell_ang": [[11.866, 0.0, 0.0], [0.0, 11.866, 0.0], [0.0, 0.0, 21.0]], "adsorbate": ["O -1.08 1.16 2.11", "H -0.55 1.91 2.38", "H -0.45 0.57 1.60"], "nearest_atoms_of_the_slab": ["O 0.00 0.00 0.00", "Mg -1.56 1.54 0.00", "O -0.01 3.00 -0.04", "Mg 1.48 1.52 -0.12", "Mg -1.53 -1.47 -0.10", "O -3.01 0.01 -0.07", "Mg 1.47 -1.47 -0.09", "O -3.01 3.01 -0.06", "Mg -1.51 4.48 -0.10", "O 2.94 0.03 -0.05", "Mg -0.04 0.03 -2.16"]}, "run_times": ["the RPA on PBEsol's orbitals, in the DFT code, 2 runs (96 to 99 atoms): 43 to 47 s each on one H200.", "the RPA on PBEsol's orbitals, for the free adsorbate, in the DFT code (3 atoms): 14 s on one H200."]}